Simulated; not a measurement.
{"formula": "GdRuO4", "space_group": "C2/c", "property": "dielectric response", "method": {"name": "r²SCAN finite displacements for the vibrations and the Born charges, by forces and Berry phases, and HSE06 perturbation theory for the electronic permittivity, at 0 K, in its magnetic order and averaged over that order's domains", "program": "dft", "known_error": "In our tests of this method on magnetic insulators in which HSE06 gave a value, most of them with a U, the electronic permittivity was typically 5% from the measured one (12 crystals, whose mean errors reached 10%), and the static one typically 7% (15, many measured at room temperature, whose mean errors reached 21%), but no tested crystal had a moment on a 4d or 5d metal."}, "notes": ["Perturbation theory here doesn't take r²SCAN with spin, so the electronic permittivity is HSE06's, on the same structure.", "The indices and the reflectance, at normal incidence, hold well below the gap and above the vibrations, and the polarisability is by Clausius and Mossotti's relation. A single permittivity is a mean over directions, and the single index and the reflectance follow from the mean electronic permittivity. The principal indices are listed lowest first, and the birefringence is their spread.", "Tensors have x along a and y in the plane of a and b, and a Born tensor is that of the atom at its site's listed position, with a row for each direction of the field. An element's sites are numbered in the structure's order.", "The listed frequencies are harmonic, at Γ and transverse, with each degenerate set given once. Stability away from Γ wasn't calculated.", "The remaining notes are on the crystal's structure and ground state.", "r²SCAN can choose the wrong magnetic order, or give one to a crystal that really has none."], "caution": "Some of these results are doubtful; see the notes after them.", "structure": {"cell": {"a": 6.791, "b": 10.847, "c": 5.009, "beta": 127.02}, "sites": [["Gd", "4e", 0, 0.1361, 0.25], ["Ru", "4e", 0, 0.5835, 0.25], ["O", "8f", 0.146, 0.2976, 0.6566], ["O", "8f", 0.2325, 0.4611, 0.2269]], "relaxed_in": "r²SCAN", "starting_structure": "a calculated one from the Open Quantum Materials Database"}, "values": {"static_permittivity": 18.8, "electronic_permittivity": 5.87, "ionic_permittivity": 13.0, "refractive_index": 2.42, "principal_refractive_indices": [2.241, 2.348, 2.66], "birefringence": 0.419, "reflectance_below_the_gap": 0.173, "electronic_polarisability_Å3_per_formula_unit": 10.9, "static_permittivity_tensor": [[21.7, 0, -5.1], [0, 14.7, 0], [-5.1, 0, 20.1]], "electronic_permittivity_tensor": [[6.35, 0, -0.98], [0, 5.52, 0], [-0.98, 0, 5.75]], "born_charges_e": [{"site": "Gd", "mean": 4.69, "tensor": [[5.42, 0, 0.25], [0, 3.99, 0], [0.65, 0, 4.64]]}, {"site": "Ru", "mean": 5.11, "tensor": [[5.26, 0, -1.74], [0, 4.82, 0], [-1.94, 0, 5.24]]}, {"site": "O1", "mean": -2.46, "tensor": [[-3.36, 1.11, 0.49], [1.3, -2.69, -0.82], [0.44, -0.61, -1.32]]}, {"site": "O2", "mean": -2.44, "tensor": [[-1.98, 0.58, 0.25], [0.61, -1.72, -0.33], [0.2, -0.51, -3.62]]}], "infrared_active_frequencies_cm-1": [149, 160, 168, 237, 265, 317, 340, 349, 408, 424, 491, 520, 609, 620, 692], "permittivity_that_each_adds": [1.32, 1.94, 1.99, 0.54, 0.03, 2.39, 0.18, 0.86, 0.05, 1.03, 1.36, 0.03, 0.25, 0.79, 0.2], "other_optical_frequencies_cm-1": [98, 131, 133, 200, 202, 247, 251, 314, 325, 337, 377, 384, 435, 476, 574, 582, 659, 754], "highest_polar_longitudinal_frequency_cm-1": 770}, "ground_state": {"method": "r²SCAN", "program": "dft", "energy_above_hull_meV_per_atom": 51, "magnetic_order": "antiferromagnetic"}, "notes_on_the_results": {"notes": ["Of the 13.0 that the ions add to the mean permittivity, 2.39 comes from the vibration at 317 cm⁻¹ (kinetic energy 71% O and 28% Ru), 1.99 from that at 168 cm⁻¹ (43% O, 38% Gd and 19% Ru) and 1.94 from that at 160 cm⁻¹ (49% Gd, 30% Ru and 21% O). The lowest vibration that adds 0.1 or more is at 149 cm⁻¹ (50% Gd, 33% Ru and 17% O), and adds 1.32. The polar vibrations' mean frequency, weighted by what each adds and taken over inverse squares, is 222 cm⁻¹.", "The lowest optical vibration's kinetic energy is 88% Gd, and the highest one's 94% O.", "Where the gap without exact exchange is narrow or closed, as it is here, HSE06's electronic permittivity can be far off.", "The structure's symmetry forbids piezoelectricity.", "For comparison, the crystal was relaxed again and calculated wholly in PBEsol, with a U of 3.5 eV on Ru. Its volume there is 1.7% smaller. Its gap on the k-mesh is then 0.97 eV. That gives a mean electronic permittivity of 8.22 and a static one of 21.1, with the lowest vibration at 96 cm⁻¹. That relaxation, and any run in PBEsol with phonons or Berry phases, count in this record's times, but not in its values.", "The remaining notes are on the crystal's structure and ground state.", "The crystal lies 51 meV per atom above another structure of this formula, one built by analogy with a form of SmRuO₄, in space group P2_1/c.", "In its magnetic order, a distortion shifts atoms by up to 0.01 Å, which is averaged out in the structure that is given.", "Without a U, the gap in r²SCAN of a compound with moments on an open d shell can be several times too narrow.", "The ground state leaves out spin–orbit coupling, which is strong on Ru, and can change or remove the moments, and with them the order and any gap."]}, "run_times": {"this_property": ["r²SCAN finite-difference Γ-point phonons with their ground state (24 atoms, 90 k-points, spin-polarised): 33 min on 16 vCPUs (Intel Xeon).", "r²SCAN single point with Berry-phase polarisation, 37 runs (24 atoms, 168 k-points, spin-polarised): 53 s to 4.0 min each on 16 vCPUs, summing to 76 min.", "HSE06 single point (24 atoms, 30 k-points, spin-polarised): 69 s on 16 vCPUs (Intel Xeon).", "HSE06 DFPT permittivity and Born charges with their ground state (24 atoms, 30 k-points, further k-points of its own for the field's response, spin-polarised): 21 min on 32 vCPUs (Intel Xeon).", "PBEsol+U single point, 3 runs (24 atoms, spin-polarised): from 9 s (40 k-points) to 27 s (144 k-points) on 16 vCPUs (AMD EPYC), summing to 60 s.", "PBEsol+U relaxation (24 atoms, 80 k-points, spin-polarised, 7 steps): 39 s on 16 vCPUs (AMD EPYC).", "PBEsol+U single point with band energies, 3 runs (24 atoms, 144 k-points, spin-polarised): from 23 s (bands at 15 k-points) to 57 s (bands at 236 k-points) on 16 vCPUs (AMD EPYC), summing to 1.8 min.", "PBEsol+U DFPT Γ-point phonons, permittivity and Born charges with their ground state (24 atoms, 90 k-points, further k-points of its own for the field's response, spin-polarised): 4.4 min on 16 vCPUs (Intel Xeon).", "Together these used 43 vCPU-hours."]}}